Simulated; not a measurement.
{"material": "amorphous Ti₀.₆Nb₀.₄O₂.₂ on GaN", "family": "amorphous insulators on GaN and silicon carbide", "design": {"channel": "GaN", "host": "Ti", "guest": "Nb", "share": 0.4, "nitrogen": 0}, "what": "band alignment of amorphous Ti₀.₆Nb₀.₄O₂.₂ on GaN(0001)", "method": "The line-up is the mean of 10 stacks in r²SCAN, and the insulator's edges are the median of 6 vibrating cells in dielectric-dependent PBE0. All were quenched with the learned potential PET-MAD. The channel's edges are HSE06's, with spin–orbit coupling. The code is our DFT code, but for the channel's lattice and spin–orbit shift and the permittivity, which are VASP's. The interfaces are abrupt, with no interlayer. A stack has a gap if r²SCAN gives it over 0.3 eV at its one k-point. The others are averaged in, and the barriers are unsound if they are the majority. The optical permittivity is from r²SCAN in VASP.", "check_against_measurements": {"summary": "Barriers for holes were compared with 18 photoemission values from three groups, mostly of simple oxides on GaN. A change of insulator within one group's values was 0.63 eV off, against 1.03 eV for predicting no change, but among the metal oxides alone it was hardly better than predicting no change. Barriers for electrons failed the same check (1.6 eV off, no better than no change), and oxynitrides, the interface's own dipole and the other properties are unchecked.", "properties": {"barrier for holes": {"bar": "missed, with an error in a change of 0.63 eV, where 0.5 was allowed and predicting no change gives 1.03", "least_change_taken_as_resolved": "0.65 eV"}}, "failed": {"barrier for electrons": "an error in a change of 1.63 eV, against a bar of 0.50 and 1.60 for predicting no change"}}, "known_limit": "Against 12 measured cases on GaN and SiC, ten of this method's conduction edges were within about 0.8 eV, as often high as low. MgO's was about 3 eV too low, and that of an oxide of Al and Ti 1.5 eV too high. So a change in the barrier for electrons between insulators was no better than predicting none.", "caveats": ["By our own rule, a cell is partly crystallised if its cations' strongest Bragg peak is over half a perfect crystal's. Glassy ones have 0.15 to 0.4 of it, and some lie between.", "The hybrid's gaps of these glasses can miss those of real films by about 2 eV either way. Silica's is 9.9 eV against a measured 8.9 (Afanas'ev and Stesmans, 2000), and MgO's barriers on GaN are 2.3 eV for holes and 0.1 for electrons, against a measured 1.2 and 2.8 (Supardan and colleagues, 2019)."], "against_photoemission": "This very pair wasn't compared. In the check's TiO₂ on GaN, the insulator's conduction edge over the channel's valence edge is 0.53 eV above one group's measured value, and the barrier for holes is 0.34 eV above one group's measured value. This design may miss by another amount.", "percent_of_stacks_with_a_gap": 100.0, "channel_gap_ev": 3.154, "values": {"electron_barrier_ev": 0.656, "hole_barrier_ev": 1.192, "insulator_gap_ev": 5.002, "density_g_cm3": 3.293, "optical_permittivity": 4.03}, "standard_errors_of_sampling": {"electron_barrier_ev": 0.054, "hole_barrier_ev": 0.085, "insulator_gap_ev": 0.082, "density_g_cm3": 0.051, "optical_permittivity": 0.085}, "partly_crystallised_but_counted_with_the_rest": {"stacks": "0 of 10", "cells_of_the_glass": "0 of 6"}, "definitions": "The barrier for holes is the channel's valence edge less the insulator's, and that for electrons is the insulator's conduction edge less the channel's. By our own rule, the glass's valence edge passes over one filled level for every 20 anions, which in oxides usually puts it 0.2 to 0.7 eV under the highest, and with nitrogen can put it further. Its conduction edge passes over up to as many empty levels that are spread over fewer than ten atoms.", "run_times": ["r²SCAN and HSE06 on the channel's crystal in our DFT code (4 atoms): 11 s on 16 vCPUs (Intel Xeon).", "melt, quench and vibrations of the glass with PET-MAD, 6 runs (96 atoms): 1,550 to 1,651 s each on 4 vCPUs (AMD EPYC).", "r²SCAN relaxation of the glass in our DFT code, 6 runs (96 atoms): 234 to 542 s each on 16 vCPUs (AMD EPYC).", "levels of the glass in our DFT code, once with HSE06 and twice with dielectric-dependent PBE0, 6 runs (96 atoms): 279 to 1,022 s each on 16 vCPUs (AMD EPYC, Intel Xeon).", "melt and quench of the insulator on the channel with PET-MAD, 10 runs (289 atoms): 921 to 1,795 s each on 16 vCPUs (AMD EPYC).", "r²SCAN relaxation of the stack in our DFT code, 10 runs (379 atoms): 476 to 1,915 s each on 16 vCPUs (AMD EPYC, Intel Xeon)."]}